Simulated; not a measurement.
{"formula": "AcNiPuO6", "space_group": "P312", "property": "refractive index and optical absorption", "method": {"name": "r²SCAN+U by independent particles, moved to HSE06's gap, without excitons, local fields, phonons or spin–orbit coupling", "program": "dft", "known_error": "We have no test on magnets, and in our tests on 54 other crystals with direct gaps over 1.2 eV, it missed the refractive index measured below the gap by 3% on average."}, "notes": ["In a magnet one shift for all transitions is crude, and those within an ion's own shell, which colour many such crystals, are missing. With Pu, spin–orbit coupling could lower the edge by anything from almost nothing to about 1.2 eV, and no value from this spectrum is corrected for that. If p, d or f levels of Pu form a band edge, spin–orbit coupling mixes them, which can brighten a weak or forbidden transition, though not one that parity forbids. r²SCAN+U misplaces the f levels of Pu, so the transitions from or to them are unreliable.", "Spin–orbit coupling, which is left out, splits a partly filled f shell, and may change the gap and this spectrum markedly.", "The onsets share the error of HSE06's gap. We have no test on such magnets, and in our tests on four magnetic dioxides of actinides HSE06 missed the measured gap by 0.3 eV on average.", "The remaining notes are on the crystal's structure and ground state.", "A partly filled 5f shell has several states in r²SCAN, and a calculation can end in one that is up to 0.1 eV per atom above the lowest, with another gap and another ranking of the magnetic orders.", "r²SCAN puts the filled 5f levels of plutonium too high and the empty ones too low, so the real gap may be much wider than r²SCAN's, as it was by 1.5 to 2 eV in our tests of three dioxides.", "With spin–orbit coupling a gap in r²SCAN+U is usually too narrow, so it needn't be nearer the real one than the gap without.", "r²SCAN+U can choose the wrong magnetic order, or give one to a crystal that really has none."], "caution": "The crystal's structure or ground state is in some doubt; see the notes after the results.", "values": {"refractive_index_at_long_wavelengths": 2.24, "electronic_permittivity": 5.0, "refractive_index_at_589_nm": 2.4, "refractive_index_at_589_nm_by_polarisation": {"across c": 2.44, "along c": 2.32}, "birefringence_at_long_wavelengths": 0.082, "birefringence_at_589_nm": 0.121, "abbe_number": null, "onset_of_direct_absorption_at_1_per_μm_eV": 2.78, "onset_above_band_gap_eV": 0.09, "onset_of_direct_absorption_at_10_per_μm_eV": 2.9, "direct_absorption_at_589_nm_per_μm": 0, "efficiency_of_an_ideal_solar_cell_0.5_μm_thick_by_direct_absorption_percent": 7.6}, "structure": {"cell": {"a": 5.3, "c": 5.494}, "sites": [["Ni", "1a", 0, 0, 0], ["Ac", "1d", "1/3", "2/3", 0.5], ["Pu", "1e", "2/3", "1/3", 0], ["O", "6l", 0.3432, 0.0366, 0.2073]], "relaxed_in": "r²SCAN+U (U = 2.4 eV on Ni)", "starting_structure": "a calculated one from the Alexandria database"}, "ground_state": {"method": "r²SCAN+U", "program": "dft", "energy_above_hull_meV_per_atom": 10, "magnetic_order": "antiferromagnetic", "kind_of_order_is_decided_in_this_method": false}, "notes_on_the_results": {"notes": ["Every transition is moved up by 1.06 eV, which makes the least direct gap 2.69 eV, as in HSE06. That is also its band gap.", "The transition across r²SCAN+U's least direct gap is forbidden or nearly so: its Kane energy 2|p|²/m is under 0.01 eV. The first transition at that point whose mean Kane energy is 1 eV or more lies 2.81 eV higher.", "The polarisations' onsets lie close together: their spread, from where one reaches 1 per μm to where all do, is 0.02 eV.", "Up to 10 eV, the mean ε₂, smoothed by 0.1 eV, has 7 peaks, of which the lowest in energy and the most prominent are 3.6 at 3.2 eV, 3.3 at 4.8 eV, 5.4 at 6.8 eV and 5.0 at 7.5 eV.", "The mean index rises by 0.2034 from 656 to 486 nm, for an Abbe number of 6.9, which doesn't count, since the crystal absorbs at or near those wavelengths.", "Sunlight (AM1.5G) offers 4.1 mA/cm² above the band gap of 2.69 eV, of which a film 500 nm thick on a mirror, with no reflection at its front, absorbs 3.4. With only the radiative loss of a perfect absorber with that gap, a film's efficiency would be 7.6%.", "The remaining notes are on the crystal's structure and ground state.", "The ground state's moments on plutonium are the spins alone, without the orbital moments that spin–orbit coupling brings. The real moments on plutonium, and their order, may be quite different, or they may vanish.", "The magnetic order is undecided, since the lowest states are too close to rank with confidence.", "The gap depends on the order: in r²SCAN+U and on the same k-points, another state, with a net moment of 1.0 μB per formula unit, has a gap that is 0.10 eV narrower."]}, "run_times": {"this_property": ["HSE06 single point, 2 runs (18 atoms, 32 k-points, spin-polarised): 1.7 to 5.0 min each on 16 vCPUs.", "PBEsol+U single point, 2 runs (18 atoms, 12 k-points, spin-polarised): 17 to 19 s each on 4 vCPUs (Intel Xeon).", "PBEsol+U search for the lowest filling of the orbitals (18 atoms, 12 k-points, spin-polarised, light settings): 59 s on 4 vCPUs (Intel Xeon).", "r²SCAN+U single point with independent-particle optics, 2 runs (18 atoms, 196 k-points, spin-polarised): 43 s (1 k-point for the optics, 85 empty bands) and 21 min (115 empty bands, k·p interpolation between the k-points) on 16 vCPUs (Intel Xeon).", "Together these used 7.7 vCPU-hours."]}}